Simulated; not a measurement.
{"formula": "BaNiO3", "space_group": "P6_3/mmc", "property": "point defect", "of": {"defect": "La on Ba's site"}, "method": {"name": "r²SCAN supercell at one k-point, searched from several starting structures in PBEsol, relaxed in VASP, given its energies by single points in our DFT code, corrected for its size, and set against HSE06's band edges", "program": "VASP 6.6.1 for the supercells' structures, with our DFT code for their energies, our DFT code for the band edges and the permittivity, and pydefect 0.10.1 for the correction", "known_error": "Twenty donors' levels were 0.15 eV from measured ones on average, but the seven deeper than 0.1 eV were 0.4 off and the worst 1.4; formation energies were 0.5 eV off for Schottky and Frenkel pairs, nearly all in halides, and a like calculation of neutral oxygen vacancies was 0.8 eV off. All those tests but the oxygen vacancies' had VASP's energies for the supercells, and not our DFT code's. The cells weren't relaxed again in our DFT code, which would usually change the energies only slightly. A capture's relaxation and emission peak are more sensitive to that."}, "notes": ["Charges from +1 to −1 were calculated, in a supercell of 60 atoms whose images lie 9.6 Å apart. There, at one mean-value k-point, away from Γ, VASP relaxed eleven defect structures with PBEsol, and then, with r²SCAN, the best at each charge that the defect held. A relaxation stops, often at its first step in the second functional, once it is predicted to gain under 4 meV more in the first or 8 meV in the second, and that gain is counted. One that runs out of steps may have up to 50 meV left. The size correction (after Kumagai and Oba) uses a static permittivity of 12 to 103 by axis.", "Only the nearest neighbours are listed, so longer bonds may be left out. The host's Ni may turn high-spin beside a defect, which wasn't sought, so lower states may have been missed. In such a compound of Ni, HSE06's gap may be too wide as well as too narrow, and the levels' depths err with it. The edges' error also passes into the formation energies of charged states, and of those with a shallow or localised carrier.", "The remaining notes are on the crystal's structure and ground state.", "The gap in r²SCAN is typically 20 to 30% too narrow, by our tests."], "caution": "Some of these results are doubtful; see the notes after them.", "structure": {"cell": {"a": 5.65, "c": 4.779}, "sites": [["Ba", "2c", "1/3", "2/3", 0.25], ["Ni", "2a", 0, 0, 0], ["O", "6h", 0.8533, 0.7066, 0.25]], "relaxed_in": "r²SCAN", "starting_structure": "a calculated one from the Materials Project"}, "values": {"host_band_gap_eV": 3.25, "stable_charges": [1, 0], "further_charges_may_be_stable": true, "transition_levels": [{"charges": "+1/0", "above_valence_band_eV": 2.41, "below_conduction_band_eV": 0.84}], "formation_energy_with_fermi_level_at_valence_band_top_eV": {"+1": -1.34, "0": 1.06}, "formation_energy_with_fermi_level_in_mid_gap_eV": 0.28, "growth_for_these_energies": {"favours_the_defect": "most", "chemical_potentials_from_elements_at_0_K_eV": {"La": -7.0, "Ba": -4.34}, "in_equilibrium_with": ["solid LaNiO₃ from the Materials Project"]}, "unpaired_electrons": {"+1": 0, "0": 1}, "capture_of_a_carrier": {"charge_before": 0, "captures": "hole", "zero_phonon_line_eV": 2.41, "relaxation_energy_eV": null, "mean_phonon_energy_meV": null, "huang_rhys_factor": null, "classical_barrier_to_nonradiative_capture_eV": null, "emission_peak_if_radiative_eV": null, "emission_width_at_300_K_eV": null}}, "ground_state": {"method": "r²SCAN", "program": "our DFT code", "energy_above_hull_meV_per_atom": 0, "magnetic_order": "none"}, "notes_on_the_results": {"notes": ["Aligned by the mean electrostatic potential, HSE06's valence-band top lies 1.19 eV below r²SCAN's, and its conduction-band bottom 0.45 eV above r²SCAN's, whose gap is 1.61 eV with the supercell's settings. Unless it is said below, a deep level stays put while those edges move, so its depth changes by that edge's shift.", "The formation energies and levels are from single points in our DFT code with r²SCAN, at the same k-point, on the structures that VASP relaxed: the perfect cell's and the defect's at charges of +1 and 0. The elements' energies are our DFT code's too, as the chemical potentials are. The structures, the spins, the orbitals that decide which states count and the relaxation that follows a capture are VASP's. So are r²SCAN's own gap and band edges above.", "At a charge of +1, it has 9 O at 2.58 to 2.73 Å, where Ba had 12 O at 2.83 to 3.01 Å (of which 3 O are now 3.37 Å away), and lies 0.4 Å off the site. At a charge of 0, with one unpaired electron and 71% of the atoms' spin on one Ni, it has 9 O at 2.37 to 2.80 Å, where Ba had 12 O at 2.83 to 3.01 Å (of which 3 O are now 3.30 to 3.40 Å away), and lies 0.4 Å off the site.", "At a charge of 0 the defect can capture a hole from the valence-band top, which frees 2.41 eV. The energy that the atoms then give to phonons is uncertain, since before they move the captured carrier may lie partly in a band, so it isn't given, and nor is what follows from it. Any error in HSE06's gap passes into these energies.", "Where La has a partly filled d or f shell, its levels are less sure, since r²SCAN misplaces such a shell. At a charge of −1 the extra electrons spread widely from each of the search's usual starting structures that settled in PBEsol, whose conduction band lies too low. So four distorted starting structures were relaxed again at a k-point where that band lies 0.10 eV higher. None gave a settled structure with those electrons localised in the gap. A DX centre isn't ruled out.", "O₂ is taken as no richer than at 1000 K and 1 bar, and all else is at 0 K. With the Fermi level less than 1.34 eV above the valence-band top its energy is below zero, so it would form until it had pushed the Fermi level back.", "The remaining notes are on the crystal's structure and ground state.", "The crystal's relaxation began in space group P6_3mc with 10 atoms in the primitive cell, and ended within 0.03 Å of the higher symmetry of space group P6_3/mmc."]}, "run_times": {"this_property": ["Our DFT code, r²SCAN single point, 4 runs: from 7 s (10 atoms, 80 k-points) to 85 s (60 atoms, 1 k-point, spin-polarised) on 4 vCPUs, summing to 3.0 min.", "Our DFT code, HSE06 single point with band energies (10 atoms, 80 k-points, bands at 2 k-points): 26 s on 16 vCPUs (AMD EPYC).", "Our DFT code, r²SCAN single point with band energies (10 atoms, 150 k-points, bands at 4 k-points): 11 s on 4 vCPUs (AMD EPYC).", "Our DFT code, r²SCAN DFPT Γ-point phonons, permittivity and Born charges with their ground state (10 atoms, 150 k-points, further k-points of its own for the field's response): 18 s on 16 vCPUs (AMD EPYC).", "Our DFT code, r²SCAN DFPT Γ-point phonons with their ground state (10 atoms, 576 k-points): 32 s on 16 vCPUs (AMD EPYC).", "pydefect, finite-size charge corrections, 11 runs: 2 to 3 s each on 4 vCPUs, summing to 27 s.", "Its runs, timed or not, include those on the perfect crystal, and any on an element, but not those behind its hull of competing phases."]}}